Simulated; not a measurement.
{"formula": "SiC", "space_group": "F-43m", "property": "a dopant's or impurity's charge states, levels and formation energy", "of": {"defect": "Sc on Si's site"}, "series": ["Guests on Si's site in SiC (F-43m)", "Sc on Si's site in different crystals"], "results": {"r²SCAN": {"method": {"name": "r²SCAN supercell at one k-point, searched from several starting structures in PBEsol, corrected for its size, and set against HSE06's band edges, with the energies of the states that are stable or nearly so from a larger supercell of 144 atoms", "program": "VASP 6.6.1 for the supercells and the alignment of the band edges, and our DFT code for the host's permittivities, gap in HSE06 and competing phases, with our own scripts for the search, the relaxations and the size correction", "known_error": "As it's run here, 23 levels of single acceptors were 0.20 eV from measured ones on average, or 48% of their mean depth, and mostly too deep. It gave no value for 1 more, which may be the harder ones. The tests of the method as it's run here weren't blind: the calculation, and our rules for which values count, were refined after results on those cases had been seen, though nothing was fitted to them. With earlier builds and no larger supercell, a blind test missed our pass mark on 15 acceptors, whose depths were 0.20 eV from measured ones on average (75% of the mean depth), and mostly too large. Localised holes have come out as much as 0.8 eV too deep, which for Zn in Ga₂O₃ was 108% of the measured depth. Formation energies were checked only for 8 interstitial 3d metals in Si, and were 0.43 eV (16%) from measured ones on average, and mostly too low.", "formation_energies": "They are VASP's, all lowered by 0.08 eV, which is our DFT code's difference from it on single points at a charge of −1, each with its own elements. That is because VASP's PAW files here are lighter."}, "values": {"host_band_gap_in_HSE06_eV": 2.23, "stable_charges": [0, -1], "further_charges_may_be_stable": true, "transition_levels": [{"charges": "0/-1", "rests_on": "the carrier's orbital in the distorted cell without it, which avoids self-interaction", "above_valence_band_eV": 0.69, "below_conduction_band_eV": 1.54, "kind": "hole localised at the defect"}], "formation_energy_with_fermi_level_at_valence_band_top_eV": {"0": 3.75, "-1": 4.44}, "formation_energy_with_fermi_level_in_mid_gap_eV": 3.32, "growth_for_these_energies": {"favours_the_defect": "most", "chemical_potentials_from_elements_at_0_K_eV": {"Sc": -1.22, "Si": -0.53}, "in_equilibrium_with": ["solid Sc₃C₄ from the Materials Project", "solid ScSi from the Materials Project"]}, "unpaired_electrons": {"0": 1, "-1": 0}, "capture_of_a_carrier": {"charge_before": 0, "captures": "electron", "zero_phonon_line_eV": 1.54, "relaxation_energy_eV": 0.38, "mean_phonon_energy_meV": 78, "huang_rhys_factor": 4.9, "classical_barrier_to_nonradiative_capture_eV": 0.89, "emission_peak_if_radiative_eV": 1.16, "emission_width_at_300_K_eV": 0.42}}, "bader_charges": {"method": "Bader's partition of r²SCAN's density in our DFT code, on VASP's structures and spins, in units of e. They are usually much smaller than formal charges.", "by_the_cell's_charge": {"−1": {"guest": 1.72, "atom_that_it_replaces": 2.89, "nearest_neighbours": [{"element": "C", "count": 4, "mean_charge": -2.78, "in_the_perfect_crystal": -2.89}]}}}, "second_code": {"method": "Our DFT code repeated the stable states in r²SCAN as single points on VASP's structures and spins, with its own PAW files and its own energies of the elements. It then searched each for a lower electronic state, with the spin free and the atoms held. The structures, the band edges, any change in a larger supercell and any hydrogen-like estimate are taken from the first calculation, so those aren't checked. For a localised carrier only the closed shell at its structure was repeated, since its energy is taken from that.", "levels_above_valence_band": {"(0/−1)": {"VASP_eV": 0.69, "dft_eV": 0.67, "difference_as_percent_of_the_gap": -0.7}}, "formation_energy_from_the_elements_in_mid_gap": {"VASP_eV": 2.71, "dft_eV": 2.63, "difference_as_percent": -2.9}, "search_by_charge": {"−1": "It found no state more than 0.05 eV lower."}}}, "HSE06": {"method": {"name": "HSE06 supercell at one k-point, with the atoms relaxed from where r²SCAN left them after a search in PBEsol, and from its own state with a further hole, and corrected for its size, with r²SCAN's changes of energy in a larger supercell of 144 atoms", "program": "Our DFT code, after the semilocal runs in VASP 6.6.1, with our own scripts for the search, the relaxations and the size correction", "known_error": "As it's run here, 22 levels of single acceptors were 0.12 eV from measured ones on average, or 29% of their mean depth. It gave no value for 2 more, which may be the harder ones. The tests of the method as it's run here weren't blind: the calculation, and our rules for which values count, were refined after results on those cases had been seen, though nothing was fitted to them. It usually binds a localised hole less deeply than the study in r²SCAN does."}, "values": {"host_band_gap_eV": 2.23, "stable_charges": [0, -1], "further_charges_may_be_stable": true, "transition_levels": [{"charges": "0/-1", "above_valence_band_eV": 0.55, "below_conduction_band_eV": 1.68}], "capture_of_a_carrier": {"charge_before": 0, "captures": "electron", "zero_phonon_line_eV": 1.68, "relaxation_energy_eV": 0.5, "mean_phonon_energy_meV": 77, "huang_rhys_factor": 6.5, "classical_barrier_to_nonradiative_capture_eV": 0.68, "emission_peak_if_radiative_eV": 1.17, "emission_width_at_300_K_eV": 0.49}}}, "DD-RSH-CAM": {"method": {"name": "DD-RSH-CAM supercell at one k-point, with the atoms relaxed from where r²SCAN left them after a search in PBEsol, and from its own state with a further hole, and corrected for its size, with r²SCAN's changes of energy in a larger supercell of 144 atoms", "program": "Our DFT code, after the semilocal runs in VASP 6.6.1, with our own scripts for the search, the relaxations and the size correction", "known_error": "As it's run here, 20 levels of single acceptors were 0.53 eV from measured ones on average, or 122% of their mean depth, and mostly too deep. We count that as a miss. It gave no value for 4 more, which may be the harder ones. The tests of the method as it's run here weren't blind: the calculation, and our rules for which values count, were refined after results on those cases had been seen, though nothing was fitted to them. Localised holes have come out over 1 eV too deep, which for Li in MgO is over 150% of the measured depth."}, "values": {"host_band_gap_eV": 2.44, "stable_charges": [0, -1], "further_charges_may_be_stable": true, "transition_levels": [{"charges": "0/-1", "above_valence_band_eV": 0.73, "below_conduction_band_eV": 1.72}], "capture_of_a_carrier": {"charge_before": 0, "captures": "electron", "zero_phonon_line_eV": 1.72, "relaxation_energy_eV": 0.5, "mean_phonon_energy_meV": 77, "huang_rhys_factor": 6.5, "classical_barrier_to_nonradiative_capture_eV": 0.74, "emission_peak_if_radiative_eV": 1.22, "emission_width_at_300_K_eV": 0.49}}}}, "agreement": "The functionals r²SCAN, HSE06 and DD-RSH-CAM agree that this defect can turn negative (an acceptor level), and that it is stable at a charge of 0 and −1. A level counts here however deep it is, and needn't dope the crystal. Further charges may be stable in each. The one level that can be compared is (0/−1): r²SCAN, HSE06 and DD-RSH-CAM put it 31%, 25% and 30% of the way up their gaps, and differ by 6% of the gap. These results aren't independent: the hybrids start from r²SCAN's structures and spins, from each other's, or from their own with a further hole, and try no other charge, and r²SCAN takes HSE06's band edges.", "formation_energy_from_the_elements_in_mid_gap": {"about": "The guest comes from its element at 0 K, and any atom that it replaces returns to its own, so no compound limits their chemical potentials. The Fermi level is in the middle of HSE06's gap, and each method has its own lowest charge there. The elements have r²SCAN's structures and magnetic orders in each method, but for weak moments and moves worth under 0.05 eV, and any change that r²SCAN found in a larger supercell is added in each, unless the notes on HSE06 say otherwise. Unless it's noted otherwise, the r²SCAN and rev-vdW-DF2 values are VASP's, shifted by our DFT code's difference from it on single points in r²SCAN. The HSE06 value comes from the same code and supercells as its levels, with no dispersion forces. The rev-vdW-DF2 value comes from single points in VASP on r²SCAN's structures and spins, at each charge within 0.5 eV of the lowest in r²SCAN. HSE06's and rev-vdW-DF2's formation energies haven't been checked against measurements. HSE06's value rests on elemental Sc, and a hybrid is poorly suited to a metal with partly filled d bands.", "r²SCAN": {"program": "VASP, shifted towards our DFT code", "charge": -1, "energy_eV": 2.63}, "HSE06": {"program": "our DFT code", "charge": -1, "energy_eV": 2.63, "by_charge_with_fermi_level_at_valence_band_top_eV": {"0": 3.19, "−1": 3.74}}, "rev-vdW-DF2": {"program": "VASP, shifted towards our DFT code", "charge": -1, "energy_eV": 2.67}, "agreement": {"on_the_sign": "they agree", "spread_eV": 0.04, "spread_as_percent_of_the_mean_size": 2}}, "explaining_quantities": {"about": "These are for the first supercell, and the charges that came out stable, except those whose energy is only an estimate. Each functional relaxes from the last one's structure, and stops once it's predicted to gain under 8 meV more (16 in r²SCAN, after its first step), so distances may be a few hundredths of an Å off its own minimum, or still the last one's. One k-point can split bonds that should be equal, by as much as 6% for a soft centre in a narrow gap, and so a splitting of that size doesn't show a real distortion. A guest's move off its site may be false too. Orbitals are Kohn–Sham ones at the supercell's one k-point, which misses the band edges, and count from that functional's own valence-band top with no correction for the cell's charge, so they aren't transition levels. The nearest atoms needn't all be bonded.", "host_band_edges_on_r²SCAN's_structure_with_the_mean_potentials_aligned": {"r²SCAN": {"valence_band_top_eV": 0.0, "conduction_band_bottom_eV": 1.72}, "HSE06": {"valence_band_top_eV": -0.49, "conduction_band_bottom_eV": 1.74}}, "host_static_permittivity_in_r²SCAN_principal_values": [9.9, 9.9, 9.9], "r²SCAN": {"moments_and_shares": "within VASP's atomic spheres", "nearest_atoms_of_the_replaced_atom_Å": {"C": [1.89, 1.89, 1.89, 1.89]}, "by_charge": {"0": {"nearest_atoms_Å": {"C": [2.11, 2.11, 2.11, 2.16]}, "guest_off_its_site_Å": 0.1, "largest_move_of_a_host_atom_Å": 0.37, "percent_of_the_trapped_carrier_on_the_guest": 26}, "-1": {"no_atom_moved_in_this_functional": true, "nearest_atoms_Å": {"C": [2.1, 2.1, 2.1, 2.1]}, "guest_off_its_site_Å": 0.01, "largest_move_of_a_host_atom_Å": 0.22, "the_cell's_moment_μB": 0, "highest_filled_orbital": {"eV": 0.09, "percent_on_the_guest": 20}, "lowest_empty_orbital": {"eV": 2.48, "percent_on_the_guest": 10}}}}, "HSE06": {"moments_and_shares": "Hirshfeld's and Voronoi's, in our DFT code", "nearest_atoms_of_the_replaced_atom_Å": {"C": [1.89, 1.89, 1.89, 1.89]}, "by_charge": {"0": {"nearest_atoms_Å": {"C": [2.1, 2.1, 2.1, 2.17]}, "guest_off_its_site_Å": 0.11, "largest_move_of_a_host_atom_Å": 0.4, "the_cell's_moment_μB": 1, "moment_on_the_guest_μB": 0.13, "highest_filled_orbital": {"eV": -0.12, "percent_on_the_guest": 4}, "lowest_empty_orbital": {"eV": 1.05, "percent_on_the_guest": 12}}, "-1": {"nearest_atoms_Å": {"C": [2.1, 2.1, 2.11, 2.1]}, "guest_off_its_site_Å": 0.01, "largest_move_of_a_host_atom_Å": 0.22, "the_cell's_moment_μB": 0, "highest_filled_orbital": {"eV": 0.04, "percent_on_the_guest": 7}, "lowest_empty_orbital": {"eV": 3.01, "percent_on_the_guest": 3}}}}, "DD-RSH-CAM": {"moments_and_shares": "Hirshfeld's and Voronoi's, in our DFT code", "nearest_atoms_of_the_replaced_atom_Å": {"C": [1.89, 1.89, 1.89, 1.89]}, "by_charge": {"0": {"nearest_atoms_Å": {"C": [2.1, 2.1, 2.1, 2.17]}, "guest_off_its_site_Å": 0.12, "largest_move_of_a_host_atom_Å": 0.4, "the_cell's_moment_μB": 1, "moment_on_the_guest_μB": 0.13, "highest_filled_orbital": {"eV": -0.13, "percent_on_the_guest": 4}, "lowest_empty_orbital": {"eV": 1.38, "percent_on_the_guest": 12}}, "-1": {"nearest_atoms_Å": {"C": [2.1, 2.1, 2.1, 2.1]}, "guest_off_its_site_Å": 0.01, "largest_move_of_a_host_atom_Å": 0.22, "the_cell's_moment_μB": 0, "highest_filled_orbital": {"eV": 0.03, "percent_on_the_guest": 7}, "lowest_empty_orbital": {"eV": 3.25, "percent_on_the_guest": 3}}}}}, "structure": {"host": {"relaxed_in": "r²SCAN", "relaxed_by": "our DFT code", "cell": {"a": 4.357}, "sites": [["Si", "4a", 0, 0, 0], ["C", "4c", 0.25, 0.25, 0.25]], "starting_structure": "a measured one from the Crystallography Open Database"}, "defect_in_r²SCAN": {"supercell_vectors_Å": [[0.0, -4.357, 8.713], [8.713, 0.0, 4.357], [-4.357, 8.713, 0.0]], "the_16_nearest_atoms_from_the_guest_by_charge_Å": {"0": [["C", 1.24, -1.26, -1.14], ["C", 1.26, 1.13, 1.26], ["C", -1.14, -1.26, 1.25], ["C", -1.26, 1.24, -1.25], ["Si", 0.07, 2.17, -2.18], ["Si", -2.18, 2.17, 0.07], ["Si", -2.18, -0.08, -2.18], ["Si", 2.25, 2.13, 0.07], ["Si", 0.08, 2.13, 2.25], ["Si", 2.24, -0.09, -2.14], ["Si", -2.14, -0.08, 2.25], ["Si", 0.07, -2.26, -2.14], ["Si", -2.14, -2.26, 0.08], ["Si", 2.25, -0.05, 2.25], ["Si", 2.24, -2.26, 0.04], ["Si", 0.04, -2.25, 2.25]], "-1": [["C", -1.2, -1.22, 1.21], ["C", 1.21, -1.22, -1.2], ["C", -1.21, 1.21, -1.22], ["C", 1.22, 1.2, 1.21], ["Si", -2.19, -0.02, 2.2], ["Si", 2.19, -0.03, -2.2], ["Si", 0.03, 2.19, 2.19], ["Si", -2.19, 2.2, -0.02], ["Si", 2.2, 2.19, 0.02], ["Si", -0.01, 2.19, -2.2], ["Si", -2.2, 0.01, -2.19], ["Si", -2.2, -2.2, 0.03], ["Si", 0.02, -2.21, -2.19], ["Si", 2.21, 0.01, 2.2], ["Si", 2.2, -2.21, -0.01], ["Si", -0.01, -2.2, 2.2]]}}}, "notes": {"on all the methods": ["Charges from +1 to −1 were calculated, in a supercell of 72 atoms whose images lie 9.7 Å apart. There, at one mean-value k-point, away from Γ, VASP relaxed 16 defect structures with PBEsol, and then, with r²SCAN, the best at each charge that the defect held. A relaxation stops, often at its first step in the second functional, once it is predicted to gain under 4 meV more in the first or 8 meV in the second (16 after its first step), and that gain is counted. One that runs out of steps may have up to 50 meV left. The size correction (after Kumagai and Oba) uses a static permittivity of 9.9. Of the structures in PBEsol, 8 began from random distortions, at charges of 0 and −1. Where PBEsol left other forms near the best there, the lowest few were relaxed in r²SCAN too. That stage found no clearly lower state that is counted.", "Only the nearest neighbours are listed, so longer bonds may be left out.", "Every value leaves out spin–orbit coupling, which in r²SCAN hardly changes the host's gap.", "The host was relaxed with its symmetry kept. On a coarser k-mesh that both codes took, VASP's gap with the supercell's PAW files differs from our DFT code's in HSE06 by +0.004 eV (+0.2%), and in DD-RSH-CAM by +0.025 eV (+1.0%).", "DD-RSH-CAM's share of exact exchange comes from the electronic permittivity in r²SCAN, and wasn't made self-consistent. Fitted to the screening in the random-phase approximation on r²SCAN's bands, its inverse range is 1.45 Å⁻¹.", "The search can still miss a lower structure. In 91 settled defects of a random sample, twelve further random starting structures at each charge that they held lowered the least energy at some Fermi level by over 0.1 eV in 11, in r²SCAN's first supercell. The median of those falls was 0.4 eV (17% of the gap), and the largest 1.9 eV. Counting unstable charges too, 27 of 424 states fell by over 0.1 eV. This record's values include no such further random structures.", "To scale any error here, 0.1 eV is 4.5% of this crystal's gap in HSE06. The tests and other runs of ours that the methods' notes cite mostly used earlier builds of the programs."], "on r²SCAN": ["Aligned by the mean electrostatic potential, HSE06's valence-band top lies 0.49 eV below r²SCAN's, and its conduction-band bottom 0.01 eV above r²SCAN's, whose gap is 1.72 eV with the supercell's settings. Unless it is said below, a deep level stays put while those edges move, so its depth changes by that edge's shift.", "With r²SCAN, VASP also relaxed the states that are stable or nearly so in a larger supercell, of 144 atoms whose images lie 12.7 Å apart, and corrected them likewise. That changed their energies by +0.04 eV at 0 with the hole trapped and 0.00 eV at −1. The results include those changes, while the structures and the relaxation that follows a capture are the first cell's. Any other charge takes the change of the nearest one that was repeated without a trapped carrier. Counting from the valence-band top, the first cell alone gave (0/−1) at 0.73 eV.", "At the level (0/−1) the hole is localised on and around one C (one with 1 Sc and 3 Si neighbours). Its energy is taken from the orbital that it empties, in the distorted cell with that orbital filled, since r²SCAN would spread it out, and moves with the valence-band top from r²SCAN to HSE06. It isn't known whether the defect can turn positive, since no starting structure put a second hole into the first one's distortion.", "At a charge of −1, it has 4 C at 2.10 Å, where Si had 4 C at 1.89 Å. At a charge of 0 the defect has the localised hole. 37% of its orbital is on one C, with 26% on one Sc nearby. The C's 3 bonds to Si, of 1.84 Å, lengthen by 0.03 Å, and its bond to Sc, of 2.10 Å, lengthens by 0.06 Å.", "At a charge of 0 the defect can capture an electron from the conduction-band bottom, which frees 1.54 eV. The atoms then move, by 1.0 amu^½ Å in mass-weighted distance, and give 0.38 eV to phonons, so the emission peaks at 1.16 eV. Of that relaxation, 0.10 eV is the correction for the cell's size, mostly for the ions' polarisation beyond it. The motion and its forces are only those within the cell. By the forces that set off that motion, the phonons' mean energy is 78 meV, and so the Huang–Rhys factor is 4.9. That makes the band 0.40 eV wide at half its height in the cold, and 0.42 eV at 300 K. The two states' parabolas cross 0.89 eV up, which is the classical barrier to capture without light. Any error in HSE06's gap passes into these energies. Stiff modes rule the phonons' mean energy, so the Huang–Rhys factor is a lower bound. In our tests of an earlier version of this method in GaN, emission peaks were 0.15 to 0.9 eV too low, or 4 to 26% of its gap.", "Where Sc has a partly filled d or f shell, its levels are less sure, since r²SCAN misplaces such a shell.", "The chemical potentials rest on energies at 0 K in r²SCAN, by our DFT code, of the elements, the host and any competing phases, each relaxed within its symmetry and searched for lower magnetic states in small cells. Those phases were picked from lists of known and predicted crystals by earlier calculations and learned potentials' estimates, so one may have been missed. Unmeasured cells that seem to be only the host with a little of the guest weren't counted."], "on HSE06": ["Our DFT code then relaxed the perfect cell and four of the defect's structures in HSE06, on the same lattice. The perfect cell's atoms hardly moved. The valence-band top is the perfect cell's highest level, moved by HSE06's step from its k-point to the true top, and the gap of 2.2 eV is HSE06's by our DFT code.", "At each structure's end our DFT code searched for a lower electronic state, with the net spin free. The atoms were held in that search, so it can miss a state that is lower only once they have moved. For the states that count it found none more than 0.03 eV lower.", "At a charge of +1 the defect was also relaxed from this hybrid's state at a charge of 0, with a further hole put on another C nearby, which gave no clearly lower state with that hole trapped.", "With r²SCAN, VASP also relaxed the states that are stable or nearly so in a larger supercell, of 144 atoms whose images lie 12.7 Å apart, and corrected them likewise. That changed their energies by +0.04 eV at 0 and 0.00 eV at −1. HSE06 wasn't run in that cell, and its energies at those charges are given the same changes. Any other charge takes the change of the nearest one that was repeated without a trapped carrier. Where its own hole is spread and not trapped, that state takes the change of the one without it.", "As the Fermi level rises through the gap, the defect's charge goes from 0 to −1. (0/−1) lies 0.55 eV above the valence-band top and 1.68 eV below the conduction-band bottom. No positive state was found to be stable in the gap.", "Counting from the valence-band top, the study from r²SCAN's energies, in the same gap, has (0/−1) at 0.69 eV. That study's energy at a charge of 0 isn't plain r²SCAN's, whose self-interaction tends to spread a carrier. The trapped hole's energy is taken from its orbital, as calculated in the same structure without that carrier.", "At a charge of −1, it has 4 C at 2.10 Å, where Si had 4 C at 1.89 Å. At a charge of 0, with one unpaired electron and 45% of the atoms' spin on one C, it has 4 C at 2.10 to 2.17 Å, where Si had 4 C at 1.89 Å.", "The defect's own relaxation in HSE06 gained 0.09 eV at 0 and 0.00 eV at −1. With self-interaction taken out, the study in r²SCAN traps a hole 0.69 eV from the valence-band top, at a charge of 0. Methods can differ by half an eV or more on such a carrier, even on one structure.", "At a charge of 0 the defect can capture an electron from the conduction-band bottom, which frees 1.68 eV. The atoms then move, by 1.2 amu^½ Å in mass-weighted distance, and give 0.50 eV to phonons, so the emission peaks at 1.17 eV. Of that relaxation, 0.10 eV is the correction for the cell's size, mostly for the ions' polarisation beyond it. The motion and its forces are only those within the cell. By the forces that set off that motion, the phonons' mean energy is 77 meV, and so the Huang–Rhys factor is 6.5. That makes the band 0.46 eV wide at half its height in the cold, and 0.49 eV at 300 K. The two states' parabolas cross 0.68 eV up, which is the classical barrier to capture without light. Any error in HSE06's gap passes into these energies. Stiff modes rule the phonons' mean energy, so the Huang–Rhys factor is a lower bound. This hybrid's light, as it's calculated here, wasn't checked against measurement.", "Where Sc has a partly filled d or f shell, its levels are less sure, since its starting structures and spins come from semilocal functionals, and a hybrid too can misplace such a shell.", "The search can miss holes that are trapped on separate anions, and the hybrid was given a further start for them only where its notes say so, on one choice of atoms. So a state with several holes may lie lower than any here, by some tenths of an eV or more, which would move or add levels on the valence band's side."], "on DD-RSH-CAM": ["Our DFT code then relaxed the perfect cell and four of the defect's structures in DD-RSH-CAM, on the same lattice. The perfect cell's atoms hardly moved. The valence-band top is the perfect cell's highest level, moved by DD-RSH-CAM's step from its k-point to the true top, and the gap of 2.4 eV is DD-RSH-CAM's by our DFT code. DD-RSH-CAM's share of exact exchange falls from 100% at short range to 15% at long range, which is the inverse of the crystal's electronic permittivity, and is half way between at 0.3 Å.", "At each structure's end our DFT code searched for a lower electronic state, with the net spin free. The atoms were held in that search, so it can miss a state that is lower only once they have moved. For the states that count it found none more than 0.03 eV lower.", "At a charge of +1 the defect was also relaxed from this hybrid's state at a charge of 0, with a further hole put on another C nearby, which gave no clearly lower state with that hole trapped.", "With r²SCAN, VASP also relaxed the states that are stable or nearly so in a larger supercell, of 144 atoms whose images lie 12.7 Å apart, and corrected them likewise. That changed their energies by +0.04 eV at 0 and 0.00 eV at −1. DD-RSH-CAM wasn't run in that cell, and its energies at those charges are given the same changes. Any other charge takes the change of the nearest one that was repeated without a trapped carrier. Where its own hole is spread and not trapped, that state takes the change of the one without it.", "As the Fermi level rises through the gap, the defect's charge goes from 0 to −1. (0/−1) lies 0.73 eV above the valence-band top and 1.72 eV below the conduction-band bottom. No positive state was found to be stable in the gap.", "Counting from the valence-band top, the study from r²SCAN's energies, in HSE06's gap of 2.2 eV, has (0/−1) at 0.69 eV. That puts (0/−1) 1.54 eV below HSE06's conduction-band bottom. That study's energy at a charge of 0 isn't plain r²SCAN's, whose self-interaction tends to spread a carrier. The trapped hole's energy is taken from its orbital, as calculated in the same structure without that carrier.", "At a charge of −1, it has 4 C at 2.10 Å, where Si had 4 C at 1.89 Å. At a charge of 0, with one unpaired electron and 45% of the atoms' spin on one C, it has 4 C at 2.10 to 2.17 Å, where Si had 4 C at 1.89 Å.", "The defect's own relaxation in DD-RSH-CAM gained 0.09 eV at 0 and 0.00 eV at −1. With self-interaction taken out, the study in r²SCAN traps a hole 0.69 eV from the valence-band top, at a charge of 0. Methods can differ by half an eV or more on such a carrier, even on one structure.", "At a charge of 0 the defect can capture an electron from the conduction-band bottom, which frees 1.72 eV. The atoms then move, by 1.2 amu^½ Å in mass-weighted distance, and give 0.50 eV to phonons, so the emission peaks at 1.22 eV. Of that relaxation, 0.10 eV is the correction for the cell's size, mostly for the ions' polarisation beyond it. The motion and its forces are only those within the cell. By the forces that set off that motion, the phonons' mean energy is 77 meV, and so the Huang–Rhys factor is 6.5. That makes the band 0.46 eV wide at half its height in the cold, and 0.49 eV at 300 K. The two states' parabolas cross 0.74 eV up, which is the classical barrier to capture without light. Any error in DD-RSH-CAM's gap passes into these energies. Stiff modes rule the phonons' mean energy, so the Huang–Rhys factor is a lower bound. This hybrid's light, as it's calculated here, wasn't checked against measurement.", "Where Sc has a partly filled d or f shell, its levels are less sure, since its starting structures and spins come from semilocal functionals, and a hybrid too can misplace such a shell.", "The search can miss holes that are trapped on separate anions, and the hybrid was given a further start for them only where its notes say so, on one choice of atoms. So a state with several holes may lie lower than any here, by some tenths of an eV or more, which would move or add levels on the valence band's side."]}, "run_times": ["HSE06 single point, with a search for lower states, in our DFT code (72 atoms): 85 s on 8 vCPUs (AMD EPYC).", "HSE06 relaxation, with a search for lower states, in our DFT code, 2 runs (72 atoms): 34 to 489 s each on 8 vCPUs (AMD EPYC, Intel Xeon).", "HSE06 band edges of the host in our DFT code (2 atoms): 5 s on 16 vCPUs (AMD EPYC).", "HSE06 relaxation, with a search for lower states, in our DFT code, 3 runs (72 atoms): 16 to 22 s each on one H200.", "DD-RSH-CAM single point, with a search for lower states, in our DFT code (72 atoms): 107 s on 8 vCPUs (AMD EPYC).", "DD-RSH-CAM relaxation, with a search for lower states, in our DFT code, 2 runs (72 atoms): 48 to 1,016 s each on 8 vCPUs (AMD EPYC, Intel Xeon).", "DD-RSH-CAM band edges of the host in our DFT code (2 atoms): 7 s on 16 vCPUs (AMD EPYC).", "DD-RSH-CAM relaxation, with a search for lower states, in our DFT code, 3 runs (72 atoms): 23 to 47 s each on one H200.", "HSE06 single point, with a search for lower states, in our DFT code (72 atoms): 14 s on one H200.", "DD-RSH-CAM single point, with a search for lower states, in our DFT code (72 atoms): 21 s on one H200.", "HSE06 single point of a reference in our DFT code, 2 runs (2 atoms): 7 to 38 s each on 8 vCPUs (AMD EPYC, Intel Xeon).", "r²SCAN single point, with a search for lower states, in our DFT code, 3 runs (72 atoms): 34 to 36 s each on 8 vCPUs (AMD EPYC).", "r²SCAN single point of a reference in our DFT code, 2 runs (2 atoms): 2 to 13 s each on 8 vCPUs (AMD EPYC)."]}